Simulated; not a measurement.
{"formula": "Ag5SF2", "space_group": "Cm", "property": "optical response and colour of a metal", "method": {"name": "r²SCAN", "program": "dft", "known_error": "In our tests on 21 metals, its reflectance near 633 nm missed the measured one by 4 percentage points in the median, but by 19 to 28 in copper, TiN and AuAl₂, and in an earlier test by 38 in VN."}, "notes": ["The spectrum is that of independent particles, without local fields or spin–orbit coupling. The free electrons' damping isn't calculated, but taken as 0.1 eV. The transitions between bands are smeared by 0.1 eV, and their lifetimes, which would smooth peaks and dips, are left out.", "A reflectance is a flat surface's at normal incidence, and the colour is that of its mirror reflection in daylight. They and ε are means over polarisations. The film is free-standing and has that mean ε, and the sunlight is AM1.5G. The sphere is far smaller than the wavelength, and a value for a range is a mean over photon energy.", "r²SCAN puts the filled d bands of Ag too high, so any transitions from them begin too low, in a true metal by some tenths of an eV.", "The lowest plasmon is taken as the first energy at which ε₁ rises through zero with an ε₂ under 2, or under 5 if that zero is sharp."], "values": {"unscreened_plasma_energy_of_free_electrons_eV": 3.04, "least_unscreened_plasma_energy_over_polarisations_eV": 0.95, "polarisation_of_plasmon_and_onset": "in the direction in which the crystal conducts best", "lowest_plasmon_eV": null, "interband_onset_eV": null, "reflectance_percent": {"450 nm": 28, "550 nm": 33, "633 nm": 37, "650 nm": 38}, "permittivity_at_633_nm": {"ε1": 3.8, "ε2": 9.5}, "interband_ε2": {"0.5 eV": 3.7, "0.75 eV": 1.2, "1 eV": 1.2, "1.25 eV": 2.7, "1.5 eV": 6.5, "2 eV": 9.2, "3 eV": 6.8, "5 eV": 3.8}, "colour_CIELAB": {"L*": 64, "a*": 3, "b*": 7, "C*": 7}, "sunlight_absorbed_by_an_opaque_piece_percent": 61, "daylight_through_a_10_nm_film_percent": 51, "width_of_hyperbolic_range_eV": 1.09, "absorption_of_a_small_sphere_in_water_um2_per_um3": {"400 to 700 nm": 20, "700 to 1350 nm": 8.8}, "mean_interband_ε2_from_800_to_2500_nm": 2.6}, "structure": {"cell": {"a": 11.725, "b": 3.148, "c": 7.993, "beta": 117.08}, "sites": [["Ag", "2a", 0, 0, 0], ["Ag", "2a", 0.1312, 0, 0.6882], ["Ag", "2a", 0.2943, 0, 0.4968], ["Ag", "2a", 0.5712, 0, 0.3322], ["Ag", "2a", 0.7296, 0, 0.1588], ["S", "2a", 0.3166, 0, 0.9862], ["F", "2a", 0.4881, 0, 0.7549], ["F", "2a", 0.9484, 0, 0.4221]], "relaxed_in": "r²SCAN", "starting_structure": "a calculated one from the Alexandria database"}, "ground_state": {"method": "r²SCAN", "program": "dft", "energy_above_hull_meV_per_atom": 62, "magnetic_order": "none"}, "notes_on_the_results": {"notes": ["The free electrons' plasma energy is 3.04 eV (4.9 along b, 1.8 along a and 0.9 perpendicular to the ab plane). The plasmon is given for light polarised in the direction in which the crystal conducts best. That polarisation's ε₁ first rises through zero at 2.08 eV, but with an ε₂ of 4.3 that is too damped to count as a plasmon. With such a loss a zero counts only if its width is under a fifth of its energy, and this one's width is more than that energy. That polarisation has no plasmon up to 23 eV.", "Up to 8 eV, the mean ε₂ of the transitions between bands has local peaks of 5.8 at 0.4 eV, 10 at 1.8 eV and 6.9 at 3.0 eV. For light polarised in the direction in which the crystal conducts best, the ε₂ of the transitions between bands is already over 1 at 0.3 eV, the lowest energy that is looked at, so no onset is given.", "At 633 nm, by axis, ε is −0.50 + 4.5i along b, 2.4 + 16i nearly perpendicular to the ab plane and 9.3 + 7.5i at 6° from a. Depending on the polarisation, the reflectance runs from 29 to 49%, a contrast of 20 points.", "The absorption of a small sphere of it in water has no strong, clear peak between 0.5 and 5 eV, but rises to 47 μm² per μm³ by 5 eV. The sphere's plasmon needs ε₁ near −3.5 and a small ε₂.", "From 0.3 eV, the lowest energy that is looked at, to 1.39 eV the crystal is hyperbolic: ε₁ is negative for one polarisation and positive for another, and in both larger in size than ε₂. The loss matters least at 0.84 eV, where ε is −27 + 5.7i along b and 12 + 0.70i at 17° from c. Its upper end is set by the negative ε₁, and just beyond it ε is −3.7 + 3.9i along b."]}, "run_times": {"this_property": ["r²SCAN single point with independent-particle optics (8 atoms, 432 k-points, 216-point k-mesh for the optics, 98 bands, k·p interpolation between the k-points): 80 s on 4 vCPUs (AMD EPYC)."]}}